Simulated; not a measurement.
{"title": "Infrared bands before and after a step. SiH₂* → Si* + H₂(g), bridging the two atoms of one dimer (Ge and Ge) on otherwise H-covered Si(001)-2×1, with its top layer of Ge", "sort": "elimination from an adsorbed fragment", "process": "epitaxy on Si from the vapour, or its doping, pretreatment or contamination", "equation": "SiH₂* → Si* + H₂(g)", "surface": "H-covered Si(001)-2×1, with its top layer of Ge: rows of dimers, eight to a cell. Each dangling bond bears H, except at the reacting site. The site is the two atoms of one dimer (Ge and Ge), which the group bridges. In the equation, * marks a group on the surface.", "series": [{"series": "elimination from an adsorbed fragment, as the top layers change (reaction: SiH₂* → Si* + H₂(g); crystal: Si; face: (001)-2×1; cover of the other sites: H; site: the two atoms of one dimer, bridged)", "what_changes": "the top layers", "here": "with its top layer of Ge, bridging the two atoms of one dimer (Ge and Ge)"}, {"series": "elimination from an adsorbed fragment, as the cover of the other sites changes (reaction: SiH₂* → Si* + H₂(g); crystal: Si; face: (001)-2×1; top layers: with its top layer of Ge; bridging the two atoms of one dimer (Ge and Ge))", "what_changes": "the cover of the other sites", "here": "H"}, {"series": "elimination from an adsorbed fragment, as the reaction changes (crystal: Si; face: (001)-2×1; cover of the other sites: H; top layers: with its top layer of Ge; bridging the two atoms of one dimer (Ge and Ge))", "what_changes": "the reaction", "here": "SiH₂* → Si* + H₂(g)"}, {"series": "elimination from an adsorbed fragment, as the site changes (reaction: SiH₂* → Si* + H₂(g); crystal: Si; face: (001)-2×1; cover of the other sites: H; top layers: with its top layer of Ge)", "what_changes": "the site", "here": "bridging the two atoms of one dimer (Ge and Ge)"}], "method": {"structures": "The slab has 7 atomic layers, and was built at the bulk's r²SCAN+rVV10 lattice constants. Its lowest two layers are held, as is the underside's ending of H. The top's reconstruction and cover were chosen, and weren't tested against others. A learned potential (or in a few steps a rule) proposed the step's product, and r²SCAN+rVV10 in our DFT code relaxed it and the surface before the step. Lower forms may exist. The periodic cell is 15.37 by 15.37 Å at 90°, with about 10 Å of vacuum along z. For this record each method relaxed all but the 64 held atoms again, in that same cell, by our quasi-Newton optimiser on VASP's forces, to 0.015 eV/Å unless a doubt says otherwise.", "dft": "Plane-wave PAW DFT in VASP 6.6.1, with a cutoff of 520 eV, the single k-point (0.25, 0.25), Gaussian smearing of 0.02 eV, a dipole correction, and no spin unless a note says so. A value is r²SCAN+rVV10's unless it names another method.", "vibrations": "Each method's force constants are from central differences of its forces, at ±0.03 Å, or ±0.015 Å for an H on C, N, O, F or another H. Only the atoms whose positions are listed move: the added and the reacting groups, some other groups whose bond to H the step stretches, shortens or turns, and some of the atoms that hold them. The others are held in place, and atoms that a translation of the slab relates share their constants.", "bands": "A band gathers nearby modes with one assignment, and gives their summed intensity and their mean wavenumber, weighted by the intensities of r²SCAN+rVV10's modes. Another method's modes, and those with every moving H replaced by D, are matched by overlap, and left out where that is poor. Modes under 300 cm⁻¹ aren't given, nor the slab's own, nor most that are dark because like groups move out of phase. A band's coupling is the kinetic energy that the held neighbours would have as free masses, as a share of its own. It's stated from 4%, where the band is less sure, and the band is left out from 8%, or from 30% for a ligand's own motion. Some that are given still lie among the slab's own phonons, and would mix with them.", "assignments": "Our code makes the assignments, by each bond's share of the potential energy and the bends' kinetic energies. Shares are rough for bends, and for bonds in a ring or a bridge, so a name with a share under half is unsure too. “On” lists a group's bonded neighbours, and a dash says nothing of a bond's order. Symmetric and antisymmetric compare a bridge's bonds to like atoms, and otherwise the like bonds of the atom that is named first. A force constant is the Cartesian one between the bond's two atoms, along the bond, and not a valence one.", "intensities": "An intensity is the usual double-harmonic one, per mole of cells, for only the named directions of the field. The normal one is from the slope of the whole cell's dipole, so it includes the slab's screening, and is that for a field in the vacuum. That slope is found from the forces in fields of ±0.1 V/Å. The in-plane one sums both directions, from PBEsol's Born charges by perturbation theory, with no dipole correction. These are rough on so few k-points, and what their sum misses zero by is taken off the slab's own heavy atoms. ", "anharmonicity": "“With anharmonicity” is an estimate for stretches of H, which takes each bond as a Morse oscillator whose exponent is from DFT's forces at ±0.06 Å, with one exponent for all of a carbon's H. It's rough for hydrogen-bonded groups."}, "known_errors": ["Against 31 measured bands of groups on semiconductors, r²SCAN+rVV10's wavenumbers (with anharmonicity for stretches of H, and otherwise harmonic) are a median 0.6% off, or 12 cm⁻¹, with 12 too high. 30 are within 6%, and the worst is 7% off. Of 23 differences of 20 cm⁻¹ or more between like bands, 23 have the right sign, and their median error is 30%. That passed our marks, which were a median of 2.5%, nine in ten within 6%, four signs in five, and differences to 50%.", "Intensities weren't checked on surfaces. In 21 measured bands of 8 small gases, r²SCAN+rVV10's are a median 18% off, and lie between 0.7 and 1.6 times the measured ones, which are themselves unsure by 10 to 20%.", "On 10 structures, letting one more shell of atoms move moved the bands above 1200 cm⁻¹ by a median of under 0.1% (at most 0.9%), and moved or split the lower ones by a median 0.7% (at most 7.4%). The former's intensities of over 10 km/mol changed by a median of under 1% (at most 87%).", "On 10 structures, a cutoff of 800 eV with finer grids (or on a metal a finer k-mesh and semicore shells) moved the bands above 1200 cm⁻¹ by a median 0.4% (at most 0.9%), and moved or split the lower ones by a median 0.2% (at most 2.1%). The former's intensities of over 10 km/mol changed by a median 3% (at most 25%).", "Wavenumbers are unscaled, and are for this one structure at rest, with its periodic images moving in phase. Overtones, Fermi resonances, line widths, temperature, other conformers and sites, and coupling to groups that are held are all left out."], "before_the_step": {"moving_atoms": "Ge₂SiH₂", "modes_given": "8 of 15", "bands": [{"assignment": "antisymmetric Si–H stretch of SiH₂ on two Ge", "at": "Si159", "modes": 1, "harmonic_per_cm": {"r²SCAN+rVV10": 2226, "PBEsol": 2152}, "with_anharmonicity_per_cm": 2146, "harmonic_with_D_per_cm": 1611, "normal_intensity_km_per_mol": {"r²SCAN+rVV10": 0.0, "PBEsol": 0.0}, "in_plane_intensity_km_per_mol": {"PBEsol": 96}, "bond_Å": {"r²SCAN+rVV10": 1.483, "PBEsol": 1.499}, "force_constant_eV_per_Å2": 17.1}, {"assignment": "symmetric Si–H stretch of SiH₂ on two Ge", "at": "Si159", "modes": 1, "harmonic_per_cm": {"r²SCAN+rVV10": 2197, "PBEsol": 2119}, "with_anharmonicity_per_cm": 2116, "harmonic_with_D_per_cm": 1570, "normal_intensity_km_per_mol": {"r²SCAN+rVV10": 39, "PBEsol": 34}, "in_plane_intensity_km_per_mol": {"PBEsol": 0.0}, "bond_Å": {"r²SCAN+rVV10": 1.483, "PBEsol": 1.499}, "force_constant_eV_per_Å2": 17.1}, {"assignment": "scissor of SiH₂ on two Ge", "at": "Si159", "modes": 1, "harmonic_per_cm": {"r²SCAN+rVV10": 889, "PBEsol": 835}, "harmonic_with_D_per_cm": 647, "normal_intensity_km_per_mol": {"r²SCAN+rVV10": 63, "PBEsol": 54}, "in_plane_intensity_km_per_mol": {"PBEsol": 0.0}}, {"assignment": "wag of SiH₂ on two Ge", "at": "Si159", "modes": 1, "harmonic_per_cm": {"r²SCAN+rVV10": 605, "PBEsol": 548}, "harmonic_with_D_per_cm": 449, "normal_intensity_km_per_mol": {"r²SCAN+rVV10": 0.0, "PBEsol": 0.0}, "in_plane_intensity_km_per_mol": {"PBEsol": 66}}, {"assignment": "twist of SiH₂ on two Ge", "at": "Si159", "modes": 1, "harmonic_per_cm": {"r²SCAN+rVV10": 574, "PBEsol": 527}, "harmonic_with_D_per_cm": 410, "normal_intensity_km_per_mol": {"r²SCAN+rVV10": 0.0, "PBEsol": 0.0}, "in_plane_intensity_km_per_mol": {"PBEsol": 0.0}}, {"assignment": "rock of SiH₂ on two Ge", "at": "Si159", "modes": 1, "harmonic_per_cm": {"r²SCAN+rVV10": 414, "PBEsol": 370}, "harmonic_with_D_per_cm": 325, "normal_intensity_km_per_mol": {"r²SCAN+rVV10": 0.0, "PBEsol": 0.0}, "in_plane_intensity_km_per_mol": {"PBEsol": 41}}, {"assignment": "symmetric Ge–Si stretch of SiH₂ on two Ge", "at": "Si159", "modes": 1, "harmonic_per_cm": {"r²SCAN+rVV10": 398, "PBEsol": 389}, "harmonic_with_D_per_cm": 387, "normal_intensity_km_per_mol": {"r²SCAN+rVV10": 0.4, "PBEsol": 0.2}, "in_plane_intensity_km_per_mol": {"PBEsol": 0.0}, "bond_Å": {"r²SCAN+rVV10": 2.337, "PBEsol": 2.347}, "force_constant_eV_per_Å2": 9.4}, {"assignment": "antisymmetric Ge–Si stretch of SiH₂ on two Ge", "at": "Si159", "coupling_percent": 8, "modes": 1, "harmonic_per_cm": {"r²SCAN+rVV10": 329, "PBEsol": 312}, "harmonic_with_D_per_cm": 319, "normal_intensity_km_per_mol": {"r²SCAN+rVV10": 0.0, "PBEsol": 0.0}, "in_plane_intensity_km_per_mol": {"PBEsol": 0.1}, "bond_Å": {"r²SCAN+rVV10": 2.337, "PBEsol": 2.347}, "force_constant_eV_per_Å2": 9.4}], "agreement": "PBEsol's wavenumbers lie a mean 6.1% below r²SCAN+rVV10's, and it agrees on the order of 7 of 7 pairs of bands 20 to 200 cm⁻¹ apart.", "positions_Å": "Ge11 8.23 7.69 13.75; Ge12 10.99 7.69 13.75; Si159 9.61 7.69 15.64; H160 9.61 8.92 16.46; H161 9.61 6.45 16.46"}, "after_the_step": {"moving_atoms": "Ge₂Si", "modes_given": "1 of 9", "bands": [{"assignment": "symmetric Ge–Si stretch of Si on two Ge", "at": "Si159", "modes": 1, "harmonic_per_cm": {"r²SCAN+rVV10": 392, "rev-vdW-DF2": 369, "PBEsol": 383}, "normal_intensity_km_per_mol": {"r²SCAN+rVV10": 1.1, "rev-vdW-DF2": 1.0, "PBEsol": 0.6}, "in_plane_intensity_km_per_mol": {"PBEsol": 8.8}, "bond_Å": {"r²SCAN+rVV10": 2.337, "rev-vdW-DF2": 2.36, "PBEsol": 2.342}, "force_constant_eV_per_Å2": 8.7}], "agreement": "rev-vdW-DF2's wavenumbers lie a mean 5.9% below r²SCAN+rVV10's. PBEsol's wavenumbers lie a mean 2.3% below r²SCAN+rVV10's.", "positions_Å": "Ge11 8.17 7.71 13.86; Ge12 11.05 7.71 13.87; Si159 9.61 6.69 15.40"}, "difference_spectrum": {"about": "r²SCAN+rVV10's harmonic spectrum of the moving groups alone, after the step less before, for a field along the normal, with Gaussian lines 20 cm⁻¹ wide at half height. These are its largest peaks above 950 cm⁻¹ that come from the bands given, each as the km/mol of one line of the same height. A band that only shifts makes a loss beside a gain, though one of the two can be too low or too weak to be listed. Gases aren't included. Nor are any groups that were held, whose intensities can change by as much or more, as an adsorbate screens or turns them.", "peaks": [{"per_cm": 2197, "loss": 39, "mostly": "symmetric Si–H stretch of SiH₂ on two Ge"}], "held_groups": "By PBEsol's forces in fields of ±0.1 V/Å, and with each bond as a local mode, the held bonds' stretches' summed normal intensity goes from 239 to 229 km/mol for 14 Ge–H."}, "notes": ["rev-vdW-DF2 gives no values before the step. It relaxed to another structure than r²SCAN+rVV10's, in which Ge11–Ge12 parted."], "run_times": ["r²SCAN+rVV10 relaxation in VASP, after a rough warm-up in PBEsol, 2 runs (159 to 161 atoms): 1,771 to 2,495 s each on 32 vCPUs (AMD EPYC).", "r²SCAN+rVV10 force constants and dipole derivatives by finite differences in VASP, after a rough warm-up in PBEsol, 3 runs (159 to 161 atoms): 4,290 to 34,729 s each on 32 vCPUs (AMD EPYC, Intel Xeon).", "r²SCAN+rVV10 forces in two fields along the normal in VASP, after a rough warm-up in PBEsol, 2 runs (159 to 161 atoms): 2,429 to 3,961 s each on 32 vCPUs (AMD EPYC).", "rev-vdW-DF2 relaxation in VASP, after a rough warm-up in PBEsol, 2 runs (159 to 161 atoms): 3,562 to 4,889 s each on 16 vCPUs (Intel Xeon).", "rev-vdW-DF2 force constants and dipole derivatives by finite differences in VASP, after a rough warm-up in PBEsol, 2 runs (159 to 161 atoms): 15,465 to 19,973 s each on 16 vCPUs (AMD EPYC, Intel Xeon).", "rev-vdW-DF2 forces in two fields along the normal in VASP, after a rough warm-up in PBEsol, 2 runs (159 to 161 atoms): 1,617 to 2,648 s each on 16 vCPUs (AMD EPYC, Intel Xeon).", "PBEsol relaxation in VASP, after a rough warm-up in PBEsol, 2 runs (159 to 161 atoms): 1,091 to 1,188 s each on 16 vCPUs (AMD EPYC).", "PBEsol force constants and dipole derivatives by finite differences in VASP, after a rough warm-up in PBEsol, 2 runs (159 to 161 atoms): 4,308 to 10,094 s each on 16 vCPUs (AMD EPYC).", "PBEsol Born charges by perturbation theory in VASP, after a rough warm-up in PBEsol, 2 runs (159 to 161 atoms): 7,268 to 9,430 s each on 16 vCPUs (AMD EPYC).", "PBEsol forces in two fields along the normal in VASP, after a rough warm-up in PBEsol, 2 runs (159 to 161 atoms): 1,050 to 1,156 s each on 16 vCPUs (AMD EPYC)."]}